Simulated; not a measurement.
{"formula": "LaAuSn2", "space_group": "P2_1/m", "property": "Bader charges", "method": {"name": "r²SCAN, with Bader's analysis of the density", "program": "our DFT code", "known_error": "In our tests on over 100 crystals, our DFT code's and VASP's mean charges of an element differed by 0.01 e in the median, and by about 0.3 e at most, in perchlorates, where our DFT code's match a calculation with all the electrons."}, "notes": ["Sites are numbered by element in the order of the structure's list, and are given only where an element's atoms differ by 0.05 e or more.", "A Bader charge is not an oxidation state: in a salt it's usually smaller, and in an alloy it also counts how the atoms share the space.", "Our own script averages the atoms' charges, and gives any maximum of the density on a bond between two like atoms of a non-metal or metalloid to those atoms.", "Electrons between the atoms, as in an electride, count as an atom's unless the density has a maximum there.", "The values leave out spin–orbit coupling.", "The remaining notes are on the crystal's structure and ground state.", "r²SCAN puts grey tin, the reference for Sn, about 0.1 eV per atom too far below white tin, the metal (against the real difference in Mehl et al., arXiv:2010.07168). So a metal's formation energy can be about 0.1 eV too high for each Sn atom, as our fit to measured intermetallics also finds, with a wide scatter. That changes its energy above the hull only where elemental Sn is a competing phase."], "values": {"mean_charges_e": {"La": 1.55, "Au": -1.13, "Sn": -0.21}, "charges_of_unlike_sites_e": {"Sn1": -0.48, "Sn2": 0.05}, "mean_basin_volumes_Å3": {"La": 24.1, "Au": 27.3, "Sn": 27.6}}, "structure": {"cell": {"a": 4.657, "b": 4.653, "c": 10.055, "beta": 101.82}, "sites": [["La", "2e", 0.1147, 0.25, 0.2175], ["Au", "2e", 0.4264, 0.25, 0.6738], ["Sn", "2e", 0.3523, 0.25, 0.9317], ["Sn", "2e", 0.7816, 0.25, 0.4893]], "relaxed_in": "r²SCAN", "starting_structure": "a calculated one from the Alexandria database"}, "ground_state": {"method": "r²SCAN", "program": "our DFT code", "energy_above_hull_meV_per_atom": 12, "magnetic_order": "none"}, "run_times": {"this_property": ["Our DFT code, r²SCAN single point with Bader charges (8 atoms, 420 k-points): 10 s on 16 vCPUs (AMD EPYC)."]}}